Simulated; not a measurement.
{"formula": "Ba2Si5N8", "space_group": "Pmn2_1", "property": "Seebeck coefficient against doping and temperature", "of": {"carriers": "electrons"}, "method": {"name": "Boltzmann equation at a constant relaxation time, on HSE06's bands with spin–orbit coupling, as our own script fitted them to its levels and r²SCAN's", "program": "The DFT code and BoltzTraP2 26.3.1", "known_error": "In our only tests with gaps over 1 eV in r²SCAN, on three oxides and TiCoSb, whose gaps reach 2.2 eV, it fell short of all 14 measured coefficients, typically by a third. Our checks add no k-points between the lines that a note describes, so a value can occasionally be off by several times what they show, above all where many bands cross near an edge, as in a supercell."}, "notes": ["Each mass is that of one parabolic band with as many electrons and the same conductivity or Seebeck coefficient.", "The values without an axis are for grains of all orientations side by side.", "While one sign of carrier conducts, the coefficient depends on how the relaxation time changes with energy, and not on its length. The second set of values has scattering in proportion to the density of states, which in doped crystals missed measurements by more, nearly always falling short, and sometimes had the wrong sign.", "The highest power factor is sought among the dopings of 10¹⁷ to 10²¹ per cm³ that give the coefficient the carriers' own sign, and leave the Fermi level within 0.5 eV of the gap.", "Doping only moves the Fermi level in the static crystal's bands, which is crude at 10²¹ per cm³. Phonon drag and polarons are left out, and whether the crystal can be so doped or so heated isn't calculated.", "The remaining notes are on the crystal's structure and ground state.", "The gap in r²SCAN is typically 20 to 30% too narrow, by our tests."], "structure": {"cell": {"a": 5.784, "b": 6.968, "c": 9.387}, "sites": [["Ba", "2a", 0, 0.1201, 0], ["Ba", "2a", 0, 0.1442, 0.3676], ["Si", "2a", 0, 0.5804, 0.9072], ["Si", "2a", 0, 0.6001, 0.4712], ["Si", "2a", 0, 0.9475, 0.6903], ["Si", "4b", 0.2493, 0.6639, 0.1887], ["N", "2a", 0, 0.4235, 0.6031], ["N", "2a", 0, 0.5818, 0.0973], ["N", "2a", 0, 0.8014, 0.8386], ["N", "2a", 0, 0.8242, 0.5327], ["N", "4b", 0.2383, 0.0947, 0.6982], ["N", "4b", 0.2469, 0.554, 0.3611]], "relaxed_in": "r²SCAN", "starting_structure": "a calculated one from the Materials Project"}, "values": {"net_doping_per_cm3": [1e+18, 1e+19, 1e+20, 1e+21], "seebeck_coefficient_microvolt_per_K": {"300 K": [-587, -389, -194, -48], "600 K": [-660, -462, -266, -90], "900 K": [-704, -506, -308, -122]}, "seebeck_coefficient_with_scattering_by_density_of_states_microvolt_per_K": {"300 K": [-568, -370, null, -40], "600 K": [-638, -440, -244, -72], "900 K": [-679, -481, -284, -97]}, "seebeck_coefficient_by_axis_microvolt_per_K": {"a": {"300 K": [null, null, null, -57], "600 K": [null, null, null, -99], "900 K": [null, null, null, -129]}, "b": {"300 K": [-573, -374, -175, -8], "600 K": [-619, -420, -220, -53], "900 K": [-656, -458, -260, -96]}, "c": {"300 K": [null, null, null, -46], "600 K": [null, null, -261, -87], "900 K": [-700, -502, -305, -121]}}, "conductivity_over_relaxation_time_1e18_per_ohm_m_s": {"300 K": [null, null, null, 24], "600 K": [null, null, null, 24], "900 K": [0.023, 0.23, 2.3, 24]}, "conductivity_over_relaxation_time_by_axis_1e18_per_ohm_m_s": {"a": {"300 K": [null, null, null, 23], "600 K": [null, null, null, 23], "900 K": [null, null, null, 23]}, "b": {"300 K": [0.0063, 0.063, 0.63, 2.7], "600 K": [0.0053, 0.052, 0.5, 2.8], "900 K": [0.0043, 0.043, 0.41, 2.8]}, "c": {"300 K": [null, null, null, 45], "600 K": [null, null, 4.6, 45], "900 K": [0.045, 0.45, 4.5, 45]}}, "fermi_level_above_the_conduction_band_bottom_eV": {"300 K": [-0.12, -0.06, 0.01, 0.19], "600 K": [-0.28, -0.16, -0.03, 0.19], "900 K": [-0.46, -0.28, -0.09, 0.17]}, "conductivity_mass_in_electron_masses": {"300 K": [null, null, null, 1.2], "600 K": [null, null, null, 1.2], "900 K": [1.2, 1.2, 1.2, 1.2]}, "seebeck_mass_in_electron_masses": {"300 K": [2.1, 2.1, 2.0, 1.6], "600 K": [1.8, 1.8, 1.8, 1.6], "900 K": [1.7, 1.7, 1.7, 1.5]}, "highest_power_factor_over_relaxation_time_1e10_W_per_m_K2_s": {"300 K": null, "600 K": null, "900 K": 36}, "doping_at_that_power_factor_per_cm3": {"300 K": null, "600 K": null, "900 K": 7e+20}, "seebeck_coefficient_at_that_power_factor_microvolt_per_K": {"300 K": null, "600 K": null, "900 K": -151}, "gap_of_these_bands_eV": 4.12}, "ground_state": {"method": "r²SCAN", "program": "dft", "energy_above_hull_meV_per_atom": 0, "magnetic_order": "none"}, "notes_on_the_results": {"notes": ["The bands are r²SCAN's, corrected by a fit to HSE06's own levels at 36 k-points. Near the edges the fit misses a point that is left out of it by about 2 meV, on average.", "The bands have a gap of 4.12 eV, against a gap of 3.34 eV in r²SCAN with spin–orbit coupling.", "Within 0.3 eV of their bottom, the conduction bands have minima at Γ (one valley) and at the zone-boundary point k = (0, 0.5, 0) (one valley, 0.21 eV higher). Here k is in the reciprocal axes of the conventional cell. Valleys with a barrier of under 15 meV between them count as one. Where two bands cross, the interpolation can make the crossing look like a valley.", "The sums count the calculated bands' states within 1.2 eV of the band edges, with BoltzTraP2's limit on the Fermi function's argument (fd._FD_XMAX) set to 60. For the second set, our script finds the mean squared velocity at each energy in bins of 0.005 meV, on up to eight randomly shifted k-meshes.", "BoltzTraP2 interpolated the bands from 483 k-points that symmetry leaves distinct, and misses further points near the edges by about 1 meV. The crystal's lattice planes lie up to 9.4 Å apart, so each k-point near a band edge was put on a line of 12 across the zone, at right angles to those planes. As a check, the sums were repeated with lines of half as many, and with a Fourier series that is smoother from one line to the next, each time with other random shifts. That changes the given tables of Seebeck coefficients and conductivities by 5% or less, with a coefficient's size taken as at least 86 μV/K and at most 500. Any that it changes by over 5%, or doesn't give, is null, as is an axis's coefficient wherever its conductivity is. So is any mass or power factor that rests on one, or itself changes by over 10%, or whose best doping isn't settled."]}, "run_times": {"this_property": ["r²SCAN+SOC single point with band energies, 9 runs (30 atoms, 24 k-points): from 24 s (bands at 6 k-points) to 5.3 min (bands at 90 k-points) on 16 vCPUs, summing to 19 min.", "Gaussian-process model of a hybrid's correction to the bands, 3 runs: 2 to 5 s each on 4 vCPUs (AMD EPYC), summing to 11 s.", "HSE06+SOC single point with band energies, 3 runs (30 atoms, 12 k-points, light settings): from 3.3 min (bands at 9 k-points) to 3.8 min (bands at 12 k-points) on 32 vCPUs (AMD EPYC), summing to 10 min.", "BoltzTraP2, band interpolation and Boltzmann transport, 3 runs (30 atoms, 30 bands): from 21 s (483 irreducible k-points) to 29 s (393 irreducible k-points) on 4 vCPUs (AMD EPYC), summing to 77 s.", "BoltzTraP2, band interpolation and search for valleys (30 atoms, 30 bands, 219 irreducible k-points): 3 s on 4 vCPUs (AMD EPYC).", "Together these used 11 vCPU-hours."]}}